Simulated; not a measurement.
{"formula": "BaCu2Se2", "space_group": "Pnma", "property": "lattice thermal conductivity", "of": {"temperature_K": 600}, "method": {"name": "the phonons' Boltzmann equation with three-phonon, four-phonon and isotope scattering, and wave-like tunnelling between branches, on forces from r²SCAN", "program": "The DFT code, phono3py 4.13 and FourPhonon 1.3, with our own scripts for the force constants", "known_error": "In our tests near 300 K, some in PBEsol, crystals that were too anharmonic for this method or had imaginary modes came out at 0.3 to 4 times the measured value."}, "notes": ["An element's sites are numbered in the order in which the structure lists them.", "Wavevectors q are in the reciprocal axes of the conventional cell.", "The remaining notes are on the crystal's structure and ground state.", "r²SCAN puts Cu's and Ag's filled d levels too high, so such a compound's gap is typically 0.6 to 1.1 eV too narrow, and can close."], "caution": "Some of these results are doubtful; see the notes after them.", "structure": {"cell": {"a": 9.576, "b": 4.198, "c": 10.783}, "sites": [["Ba", "4c", 0.2414, 0.25, 0.1772], ["Cu", "4c", 0.0555, 0.25, 0.8885], ["Cu", "4c", 0.0783, 0.25, 0.4572], ["Se", "4c", 0.341, 0.25, 0.4608], ["Se", "4c", 0.4788, 0.25, 0.8309]], "relaxed_in": "r²SCAN", "starting_structure": "a measured one from the Crystallography Open Database"}, "values": {"conductivity_W_per_m_K": null}, "ground_state": {"method": "r²SCAN", "program": "dft", "energy_above_hull_meV_per_atom": 1, "magnetic_order": "none"}, "notes_on_the_results": {"notes": ["The conductivity isn't settled, since in displacements as large as thermal motion's at 600 K the cubic forces are 36.6% of the harmonic ones, and we trust force constants of the lattice at rest only up to 30%. The fitted force constants give no imaginary phonon.", "Its phonons' widths are on average 22.5% of their frequencies, counting none as over 100%, where we trust this perturbation theory only up to 8%. Without four-phonon scattering, whose calculated rates are unsure once they are so high, the mean width would be 13.3%. The solution itself came to 0.40 W/(m K), as a mean over directions. That and the figures below may be far off, and count as no values. In our tests, crystals that were too anharmonic mostly came out at 0.4 to 0.9 times their measured conductivities, but CuI at 4 times. The force constants were fitted to the forces in 70 randomly displaced supercells, with Born charges found by perturbation theory with r²SCAN.", "By direction, the solution came to 0.35 W/(m K) along a, 0.44 along b and 0.42 along c.", "The heat capacity is 1.90 MJ/(m³ K). In displacements as large as classical thermal motion's, the cubic forces are 37% of the harmonic ones. The strongest bonds set that figure, which says little of a loosely held atom. Over all the modes, most of which carry little heat, the phonons' widths are on average 22.5% of their frequencies, and would be 13.3% without four-phonon scattering. Four-phonon collisions make 26% of the scattering of those that carry the heat.", "Half of the heat is carried by phonons below 30 cm⁻¹, and nine tenths below 87, in a spectrum that reaches 197. Half is carried by free paths of over 5.6 nm, in modes that hold 0.39% of the heat capacity. Half is carried by phonons that are faster than 1.9 km/s, and half by those that live longer than 2.2 ps. These medians follow whichever modes still carry the heat, so more scattering can raise them.", "By frequency, in steps of 20 cm⁻¹ from zero, the shares of the heat are 18, 49, 15, 6, 4 and 3%, with 4% above 120. By branch, counted from the lowest at each wavevector, the first 6 carry 25, 23, 27, 2, 3 and 1%, and the other 54 together 19%.", "These are the 8 modes with the largest shares of the heat on this mesh of 325 wavevectors, each with its number of equivalent wavevectors, its frequency, speed and lifetime, and their joint share: branch 3 at q = (1/5, 0, 0), ×2, 25 cm⁻¹, 3.4 km/s, 8.4 ps, 5.9%; branch 3 at q = (0, 1/13, 0), ×2, 25 cm⁻¹, 3.9 km/s, 5.5 ps, 4.3%; branch 3 at q = (0, 0, 1/5), ×2, 26 cm⁻¹, 3.9 km/s, 4.6 ps, 3.7%; branch 3 at q = (1/5, 1/13, 0), ×4, 37 cm⁻¹, 3.8 km/s, 2.2 ps, 3.0%; branch 1 at q = (0, 1/13, 0), ×2, 13 cm⁻¹, 2.1 km/s, 12 ps, 3.0%; branch 3 at q = (1/5, 0, 1/5), ×4, 35 cm⁻¹, 3.4 km/s, 2.4 ps, 2.7%; branch 2 at q = (0, 1/13, 1/5), ×4, 21 cm⁻¹, 2.2 km/s, 5.5 ps, 2.5%; branch 3 at q = (0, 1/13, 1/5), ×4, 34 cm⁻¹, 3.6 km/s, 2.0 ps, 2.4%. The modes nearest Γ also stand for the longer waves that the mesh misses, so their shares, and those of the lowest frequencies, depend on the mesh. The four-phonon rates are sampled at random, so the lifetime and share of a mode that is scattered mostly that way can be far off.", "It would be 20% higher without four-phonon scattering, the same with one isotope of each element, and the same by relaxation times, which treat every collision as resisting the flow. Tunnelling between modes gives 51% of it, or 0.21 W/(m K), which is left out of the shares of the heat above. Our own correction for the longest sound waves, which phono3py's mesh samples poorly, gives 9% of the conductivity. In grains of 100 nm, whose walls scatter every phonon, it is 0.38 W/(m K), or 95% as much. That includes 0.21 W/(m K) of tunnelling, which was calculated again with the walls' scattering added to the modes' widths. Of the heat in those grains, tunnelling aside, half is carried below 34 cm⁻¹ and nine tenths below 90, and the lowest three branches carry 73%. With tunnelling, the conductivity within such a grain is 0.33 W/(m K) along a, 0.42 along b and 0.40 along c. Tunnelling isn't calculated again for the mean values without four-phonon scattering and with one isotope of each element, but is held at 0.21 W/(m K).", "By the fitted force constants, the lowest optical mode at Γ is 47 cm⁻¹, moving the atoms mostly along b, with 55% of its kinetic energy on Cu (39% on Cu2 and 16% on Cu1), 24% on Ba and 21% on Se (17% on Se1); and the lowest mode of the waves that double the cell, at q = (0, 0, 1/2), is 31 cm⁻¹, moving the atoms mostly along b, with 36% of its kinetic energy on Cu (23% on Cu2 and 14% on Cu1), 33% on Se (17% on Se2 and 16% on Se1) and 31% on Ba. Under 40 cm⁻¹ the fit can be off by tens of cm⁻¹, and can hide a weak instability. A mode can be low because its atoms are heavy, so these shares needn't show which atom is held most loosely.", "At 600 K its phonons are strongly damped. Heat then also shifts their frequencies, which is left out, and can change the value by a third or more.", "A separate calculation of its harmonic spectrum, by frozen waves, found no imaginary mode at its own wavevectors.", "The remaining notes are on the crystal's structure and ground state.", "An estimate puts this formula's other structure higher. It rests on a stored DFT result in the DFT code's r²SCAN+D3, shifted by a fit to the scale of the DFT code's r²SCAN. Only the shift depends on a structure that a learned potential relaxed."]}, "run_times": {"this_property": ["Drawing of randomly displaced supercells: 2 s on 4 vCPUs (AMD EPYC).", "r²SCAN single point, 74 runs: from 22 s (60 atoms, 8 k-points) to 2.7 min (100 atoms, 18 k-points) on 16 vCPUs, summing to 49 min.", "r²SCAN DFPT permittivity and Born charges with their ground state (20 atoms, 60 k-points, 220-point k-mesh for the density and further k-points of its own for the field's response): 8.2 min on 16 vCPUs (AMD EPYC).", "phono3py and FourPhonon, phonon Boltzmann transport with three-phonon scattering and randomly sampled four-phonon processes, after a fit of force constants to given forces (20 atoms, 325 three-phonon q-points): 3.1 min on 16 vCPUs (AMD EPYC).", "Together these used 16 vCPU-hours."]}}